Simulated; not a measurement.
{"fragment": "CH3CH(CH)NCHCNC(CH2)CH2", "formula": "C8H10N2", "face": "Ni(111)", "about": "Part of a network of reactions for the thermal atomic layer deposition of Ni on itself. The slab was cut from the crystal at rev-vdW-DF2's lattice (a = 3.497 Å), and is 6.1 Å thick, with its lowest 50% of atoms held. It's a magnet in rev-vdW-DF2, with up to 0.7 μB on an atom, and the learned potentials that proposed its structures take no spin. In rev-vdW-DF2's tests of this slab with Cl, CO and an adatom, a finer k-mesh than the energies' moved an energy of adsorption by up to 0.01 eV (0.8%), a wider cell (where the site was the same) by 0.007 eV (0.4%), and more held layers by 0.01 eV (0.6%), where the percentages are of those energies' mean size. r²SCAN+rVV10 makes the clean slab a stronger magnet than rev-vdW-DF2 does (0.81 μB an atom against 0.65), and can stand apart on it: counted from CH₄ and H₂, it puts a C atom 0.48 eV higher, against at most 0.13 on the pure metals without spin.", "method": "Plane-wave PAW DFT. rev-vdW-DF2 made the structures and vibrations, from starts that learned potentials proposed, and r²SCAN+rVV10, optB88-vdW and RPBE are single points on those structures. optB88-vdW is close kin to rev-vdW-DF2, so their agreement shows little, and RPBE has no dispersion, so it binds large fragments too weakly. A star marks what is adsorbed. Each fragment is alone in its cell on a clean face, where a film that grows is crowded and rough. Energies are electronic, with no zero-point energy unless they say so. The slab is Ni100, with its lowest 50 atoms held, in a cell of 1.32 nm² by 22.5 Å, with a dipole correction. Its k-mesh is 2×2 shifted for structures and 2×2 shifted for energies, which are extrapolated from a Gaussian smearing of 0.2 eV. Each energy had a search for lower electronic states. rev-vdW-DF2's also tested for a magnet, and the other methods have spin only where it found one. Free molecules and solids were relaxed in rev-vdW-DF2 too, in cells and meshes of their own, and each method has one cutoff for them and the slab. Atoms count as bonded within 1.22 times the sum of their covalent radii plus 0.1 Å, and hollows of different stacking aren't told apart. Wavenumbers are with the slab held still, so by the reduced mass the stretch of a bond to one of its atoms is too low, by up to about half where that atom is much the lighter.", "search": "The learned potential PET-MAD relaxed 112 starts, which were made by docking it at random sites. It then tried 96 changes to the lowest. Another learned potential relaxed 144 more starts. DFT relaxed 4 of the proposed structures.", "known_errors": ["Against 9 binding energies of H, O and small molecules on Ru, Rh and Ir, derived from measurements, the mean absolute error was 0.33 eV (29% of the mean size) in rev-vdW-DF2, 0.49 (43%) in r²SCAN+rVV10, 0.33 (29%) in optB88-vdW and 0.29 (25%) in RPBE. In rev-vdW-DF2, all of them were too strong. RPBE's error is mostly that of NH₃ and two alkanes, which it binds too weakly or not at all. In rev-vdW-DF2, 7 differences between them of over 0.2 eV (0.61 on average) were 25% off, and 100% had the right sign. So rev-vdW-DF2 missed our pass mark (0.2 eV and 25%, with differences under 50% off and 85% right in sign). Trends between faces are barely tested. No measured case had a halogen, a precursor or a large ligand, or was on Mo or a compound.", "A random 75 early fragments were searched again, about three times as hard and from another seed. In rev-vdW-DF2 that found a state over 0.1 eV lower (3% of a mean formation energy) in 6 of them, by at most 0.8 eV. The larger ones among them had had about 50 to 65 starts on PET-MAD, where later ones have 112."], "first_starts_that_became_something_else_on_PET-MAD": {"cyclo[C(NC(CH2)2)CHCH(CH3)NCH]*": 3, "cyclo[CCHNCH(CH3)CHN(C(CH2)2)]*": 3, "CH3C(CH2)NCHCNC(CH2)CH2*": 2, "CH3CH(CH)NCCNC(CH2)CH2* + H*": 2, "others": 11}, "formation_energy_eV": {"reaction": "8 CH4(g) + 2 NH3(g) → CH3CH(CH)NCHCNC(CH2)CH2* + 14 H2(g)", "rev-vdW-DF2": 8.37, "r²SCAN+rVV10": 9.29, "optB88-vdW": 8.41, "RPBE": 12.45, "range": "4.08 eV, 42% of their mean size (0.92 eV without RPBE)", "signs": "agree"}, "in_rev-vdW-DF2": {"bonded": "C to 3 Ni (×2); N to 1 Ni (×2); C to 1 Ni (×4)", "bonds_to_the_slab_Å": {"C1–Ni(s)": [1.91, 1.95, 2.07], "N9–Ni(s)": [1.9], "C10–Ni(s)": [2.13], "C12–Ni(s)": [1.89, 2.13, 2.22], "N13–Ni(s)": [1.97], "C14–Ni(s)": [2.24], "C15–Ni(s)": [1.98], "C18–Ni(s)": [2.0]}, "own_bonds_Å": {"C1–C3": 1.53, "C3–C5": 1.53, "C3–N9": 1.48, "N9–C10": 1.35, "C10–C12": 1.45, "C12–N13": 1.38, "N13–C14": 1.39, "C14–C15": 1.46, "C14–C18": 1.44}, "bader_charge_e": -1.21, "bader_charges_e": {"C1": -0.41, "C3": 0.34, "C5": 0.02, "N9": -1.05, "C10": 0.42, "C12": 0.16, "N13": -1.05, "C14": 0.35, "C15": -0.12, "C18": -0.14}, "work_function_eV": {"clean": 5.34, "with_it": 4.41}, "d_band_centre_of_the_bonded_atoms_when_clean_eV": -1.46, "moment_of_the_cell_μB": {"clean": 64.57, "with_it": 60.68}, "largest_move_of_a_slab_atom_Å": 0.13, "wavenumbers_cm-1": "75 87 111 138 185 209 225 270 314 327 339 353 379 406 418 444 461 479 526 555 590 614 659 669 716 819 846 862 879 912 926 962 977 995 1019 1073 1094 1144 1193 1230 1245 1266 1285 1305 1341 1375 1404 1413 1425 1429 2690 2869 2937 2982 2992 3004 3015 3018 3059 3081", "poses_and_their_eV_above_it_on_the_structures_mesh": [["C to 3 Ni (×2); N to 1 Ni (×2); C to 1 Ni (×4)", 0.0], ["C to 3 Ni (×2); N to 1 Ni (×2); C to 1 Ni (×4)", 0.07], ["C to 3 Ni (×2); N to 1 Ni (×2); C to 1 Ni (×4)", 0.08], ["C to 2 Ni; N to 2 Ni; C to 1 Ni (×4); C to 3 Ni; N to 1 Ni", 0.38]], "structure_Å": "C1 0.00 0.00 1.39; H2 0.77 0.62 1.94; C3 -0.71 -0.87 2.42; H4 0.05 -1.45 2.99; C5 -1.56 -0.06 3.40; H6 -2.34 0.50 2.85; H7 -0.92 0.66 3.94; H8 -2.04 -0.72 4.14; N9 -1.59 -1.83 1.69; C10 -1.64 -3.11 2.10; H11 -1.03 -3.44 2.95; C12 -2.59 -4.02 1.50; N13 -2.61 -5.31 1.96; C14 -3.79 -6.04 2.01; C15 -3.65 -7.49 2.09; H16 -2.68 -7.83 2.48; H17 -4.50 -8.02 2.52; C18 -5.08 -5.41 2.08; H19 -5.11 -4.37 2.40; H20 -5.90 -6.02 2.47; Ni(s) 0.20 -1.35 0.00; Ni(s) -1.09 0.82 0.06; Ni(s) 1.39 0.78 0.06; Ni(s) -2.39 -1.31 0.06; Ni(s) -1.06 -3.52 0.09; Ni(s) -3.63 -3.46 0.02; Ni(s) -2.27 -5.68 0.06; Ni(s) -4.88 -5.63 0.09; Ni(s) -3.58 -7.80 0.13"}, "doubts": ["Some of these results are doubtful; see the notes after them."], "notes_on_the_results": {"doubts": ["It changes the cell's moment by -3.9 μB in rev-vdW-DF2, but by -0.5 in r²SCAN+rVV10, so their magnetic states may differ."]}, "run_times": ["a search for a fragment's poses with the learned potential PET-MAD (120 atoms): 973 s on 16 vCPUs (AMD EPYC).", "relaxations with a learned potential, and not DFT (120 atoms): 35 s on one shared H100.", "rev-vdW-DF2 relaxation of a slab, 5 runs (100 to 120 atoms): 365 to 2,103 s each on 16 vCPUs (AMD EPYC, Intel Xeon).", "rev-vdW-DF2 single point on a slab, with a search for lower electronic states, 3 runs (100 to 120 atoms): 277 to 334 s each on 16 vCPUs (AMD EPYC, Intel Xeon).", "r²SCAN+rVV10 single point on a slab, with a search for lower electronic states, 2 runs (100 to 120 atoms): 543 to 860 s each on 16 vCPUs (AMD EPYC).", "optB88-vdW single point on a slab, with a search for lower electronic states, 2 runs (100 to 120 atoms): 272 to 510 s each on 16 vCPUs (AMD EPYC, Intel Xeon).", "RPBE single point on a slab, with a search for lower electronic states, 2 runs (100 to 120 atoms): 229 to 285 s each on 16 vCPUs (AMD EPYC, Intel Xeon).", "rev-vdW-DF2 force constants of an adsorbate by finite differences in the DFT code, 4 runs (120 atoms): 1,475 to 3,112 s each on 16 vCPUs (AMD EPYC, Intel Xeon)."]}